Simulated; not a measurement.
{"formula": "Ca3Ga4", "space_group": "Immm", "property": "surface energy and work function", "of": {"face": "(1 0 1)", "terminations": ["Ca, with Ga at 0.75 Å beneath it as cut", "Ca, with Ca at 0.79 Å and Ga at 1.54 Å beneath it as cut"]}, "method": {"name": "r²SCAN on a slab", "program": "dft", "known_error": "In our r²SCAN tests, work functions were 0.2 eV too low on average and up to 0.7 (37 faces of 16 crystals), and five elements' mean surface energies within 21% of measurement; compounds' are untested."}, "notes": ["The surface stress is rough: in our test on one face of a metal, it went from 0.8 to 1.9 N/m with the mesh and the thickness.", "The cut breaks 29.4 Ca–Ga (3.11 to 3.37 Å) and 4.9 Ca–Ca (3.89 Å) bonds per nm², for the two new faces together.", "The slab's two sides differ, so its energy and stress are their means, and any pair of numbers is in the order of the terminations.", "The slab is bare and stoichiometric. A learned potential (PET-OMat) chose its cut and starting positions, from which r²SCAN relaxed it, with its middle held. A reconstruction may have been missed, and no other thickness was tried."], "structure": {"cell": {"a": 4.362, "b": 4.267, "c": 18.609}, "sites": [["Ca", "2a", 0, 0, 0], ["Ca", "4j", 0.5, 0, 0.3147], ["Ga", "4i", 0, 0, 0.434], ["Ga", "4j", 0.5, 0, 0.1378]], "relaxed_in": "r²SCAN", "starting_structure": "a calculated one from the Alexandria database", "slab": {"atoms": 28, "thickness_A": 17.0, "surface_cell": {"a": 4.27, "b": 9.79, "gamma": 102.6}}}, "values": {"mean_surface_energy_J_per_m2": 0.88, "work_function_eV": [2.89, 2.37], "mean_tensile_surface_stress_averaged_over_directions_N_per_m": -0.5, "outer_atoms_move_out_from_slab_middle_A": [{"Ca": -0.29}, {"Ca": -0.41}]}, "ground_state": {"method": "r²SCAN", "program": "dft", "energy_above_hull_meV_per_atom": 12, "magnetic_order": "none"}, "notes_on_the_results": {"notes": ["Another cut of this face gives 0.88 J/m²."]}, "run_times": {"this_property": ["The learned potential PET-OMat, first guess at the structure, which DFT may not use (7 atoms): 9 s on 4 vCPUs (AMD EPYC).", "The learned potential PET-OMat, screening and relaxations of candidate slabs, 3 runs (at most 112 atoms): from 47 s (1 face) to 3.1 min (14 faces) on 16 vCPUs, summing to 4.7 min.", "r²SCAN relaxation in a fixed cell, 4 runs (cell with vacuum): from 15 s (14 atoms, 81 k-points, 4 steps) to 2.0 min (56 atoms, 18 k-points, 4 steps) on 16 vCPUs (AMD EPYC), summing to 5.5 min.", "r²SCAN single point, 8 runs: from 18 s (14 atoms, 169 k-points, cell with vacuum) to 1.7 min (28 atoms, 78 k-points, cell with vacuum) on 16 vCPUs (AMD EPYC), summing to 6.2 min.", "Together these used 4.4 vCPU-hours.", "These runs were for 4 cuts of its faces together."]}}